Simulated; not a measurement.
{"title": "Solution and diffusion of F in amorphous TaN", "host": "amorphous TaN", "guest": "F", "method": "Plane-wave PAW DFT in VASP 6.6.1, as means over periodic cells of 100 to 120 atoms that learned potentials quenched. The learned potential PET-MAD-S 1.6 mapped the guest's sites and hops. r²SCAN chose among them, and relaxed the lowest site and the highest saddle. PBEsol and RPBE are single points on those structures, scaled to their own volumes of the host, and may themselves prefer others. The searches, relaxations and vibrations used 400 eV, the k-point (¼, ¼, ¼), Gaussian smearing of 0.15 eV and, for most elements, cheaper PAW files. The final single points used 500 eV, a shifted 2×2×2 mesh and smearing of 0.1 eV, extrapolated to none, with the files N_GW_new, F_GW_new, Ta_pv. Atoms were moved without spin. r²SCAN's final run was repeated from starting moments for the glass alone, and for another structure if that or a rough test of its own gained over 0.01 eV. The lower counts, and the other methods have no spin. r²SCAN favours moments, so a few μB in a cell needn't mean that the real glass is magnetic. The potential's own forces on the glass alone were subtracted from it, and we added weak springs against the glass's rearrangements, which it puts too low. Sites and tops were ranked by DFT's single points, less the potential's estimate of their further relaxation, and it also chose the steps of DFT's relaxations. The highest saddle was converged on DFT's forces, has a negative curvature along its mode, and was relaxed to both sides. The energies of the other sites and tops are r²SCAN's single points at structures that the potential relaxed, and so are too high, and can lie over the converged saddle. The chain's neighbours and jumps are all the potential's, and its sample of places is spread evenly over the potential's ranking.", "lab_check": "This sort of case hasn't been checked against measurements. For H in metallic glasses, the same calculation mostly gave barriers that were too high, by 30 to 80%, and too low a D.", "known_errors": "Six cells with H, O or F were repeated in r²SCAN in four ways: on a 3×3×3 mesh, at 600 eV with more exact PAW files, relaxed on the final settings, and in a second program (our DFT code). The activation energy of diffusion moved by at most 0.08 eV or 6%, and the solution energy by at most 0.03 eV or 14% for H, and 0.11 eV or 3% for O and F. The search can err by more. A harder map, from another seed, changed neither energy in three cells with H. In six with O or F it left the solution energy alone, and changed the activation energy by −7 to +3%, or once by −13% through a fall of the glass's own. In three with Cl it moved the solution energy by −0.9 to +0.2 eV (up to 70%), and the activation energy by −8 to +39%. Relaxing four more sites in DFT gave a lower total energy in 2 of 12 cells with O or F, by 8 and 24% of the activation energy, perhaps through falls of the glass's own. No other guest had these tests. They came before a further search, with the guest in each host atom's place, which a cell names if it had it. Between the cells of one glass, the activation energy of diffusion has a standard deviation of about 15%. The solution energy's is 0.06 eV for H in alloys and 0.2 eV in nitrides and carbides (of a typical 0.4 eV), 0.2 to 0.3 eV for N, O and F (about 10%), 0.3 to 0.4 eV for B, C and Cl (35 to 50%), and 0.2, 0.45 and 0.7 eV for He, S and Ar (about 20%). Br's is 0.7 eV, as large as its typical value. A smaller difference between two hosts may be chance.", "the_host": {"cells": "3 periodic cells with no surface, chosen from four or five for a low energy and no strong Bragg peak, though so small a cell can be partly ordered or demixed. Learned potentials quenched them from the melt (NEP89, under 1 GPa, at about 600 K/ps; PET-MAD-S 1.6 at about 300 K/ps), with springs to keep hot anions from pairing. The learned PET-MAD-S 1.6 annealed each briefly and kept whichever of 430 or more local disturbances, swaps of unlike atoms among them, lowered it, and r²SCAN relaxed it to about zero stress, in our DFT code, which also gave its density and modulus. Such a glass can still settle further, and a deposited film can be more porous, less pure or crystalline.", "atoms_in_a_cell": {"N": 56, "Ta": 56}, "density_g_cm3": 13.41, "rough_bulk_modulus_GPa": 250.0}, "definitions": "The guest is one added, neutral atom in a cell of fixed size. No atom is taken out, so a slow reaction with the film could end lower. Its solution energy is that of the lowest site found, over the glass and one atom's share of F₂ gas, in the same method. The activation energy of permeation is that of the highest saddle on the lowest chain of hops found that repeats without end, in whichever direction is easiest, from the same zero, and can be negative. That of diffusion is the difference of the two. Both are for a dilute guest that has found the lowest site, with no pores, surfaces or other guests, and none of the three includes vibrations. A chain restores the glass once in each period, so any easier way that leaves it changed, as by trading places with its atoms, is missed. Sites at which the potential shows that the glass has had a fall of its own aren't used. Where DFT still finds that the glass's moves at the site or the saddle lower it without the guest, that energy counts from the lower glass. The guest's own damage can hide such a fall, and none is taken out of the total energies of the chain and the other places. Vibrations are the guest's own, harmonic, with the host held, and at the saddle the two highest count. All three can be real there, since the unstable mode also moves the host. A zero-point term is to be added to its energy. D can be off by several orders of magnitude, and by most when cold. It's the chain's mean squared jump times the quantum harmonic rate from the lowest site over the highest saddle, with no tunnelling, no other sites filled and no other saddles. Its mean over the cells is geometric. A partial volume comes from the rise in pressure and the host's rough bulk modulus, and so does the estimated change at a relaxed volume, which isn't included in any value. Neighbours are at most 15% farther than the nearest atom, or 28% once each distance is divided by the sum of the two covalent radii. atoms_near gives the x, y and z from the guest, in Å, of the atoms within 3.4 Å. Charges are Bader's.", "means_over_the_cells": {"solution_energy_eV": {"r²SCAN": -4.2, "PBEsol": -3.8, "RPBE": -3.45}, "activation_energy_of_permeation_eV": {"r²SCAN": -1.04, "PBEsol": -0.8, "RPBE": -0.45}, "activation_energy_of_diffusion_eV": {"r²SCAN": 3.09, "PBEsol": 2.89, "RPBE": 2.92}, "zero-point_terms_eV": {"r²SCAN": {"solution_energy": 0.02, "activation_energy_of_permeation": 0.03, "activation_energy_of_diffusion": 0.0}}, "log10_of_D_in_m²_per_s": {"25 °C": {"r²SCAN": -59.1, "PBEsol": -55.8, "RPBE": -56.2, "spread": 3.3}, "100 °C": {"r²SCAN": -48.6, "PBEsol": -45.9, "RPBE": -46.3, "spread": 2.6}, "400 °C": {"r²SCAN": -30.0, "PBEsol": -28.5, "RPBE": -28.7, "spread": 1.5}}, "log10_of_the_ideal_gas's_pressure_in_bar_that_half_fills_the_lowest_site": {"25 °C": {"r²SCAN": -132.9, "PBEsol": -119.3, "RPBE": -107.7, "spread": 25.2}, "100 °C": {"r²SCAN": -104.5, "PBEsol": -93.6, "RPBE": -84.3, "spread": 20.2}, "400 °C": {"r²SCAN": -54.3, "PBEsol": -48.2, "RPBE": -43.1, "spread": 11.2}}}, "methods_agree_on_the_sign_of": {"solution_energy": true, "activation_energy_of_permeation": true}, "methods'_spread_as_a_%_of_the_activation_energy_of_diffusion": 6, "by_cell": {"cell 1": {"search": "On the potential, 220 starts, 100 shakes of the lower sites and 433 rough paths gave sites at 78 places over 1 Å apart, and 54 saddles. No saddles were found to join 7 of the paths that were refined, which count by their highest points. Of its 135 minima, 3 weren't used, as the glass there had made a move that, on the potential, also lowers it without the guest. In its further search for the lowest site, 1445 starts had the guest in a host atom's place, and that atom in a hole beside it.", "solution_energy_eV": {"r²SCAN": -4.34, "PBEsol": -4.0, "RPBE": -3.62}, "no_activation_energy": "DFT converged no saddle at the highest top of the lowest chain. r²SCAN's single point at the potential's structure for that top lies 3.33 eV over the lowest site, in total energy on the searches' settings.", "r²SCAN": {"lowest_site": {"neighbours_Å": "Ta 2.16, Ta 2.16", "charge_e": -0.8, "cell's_moment_μB": {"with_the_guest": 0.0, "glass_alone": 0.0}, "wavenumbers_per_cm": "241, 290, 403", "partial_volume_Å³": 2.9, "estimated_change_at_a_relaxed_volume_eV": -0.02, "host's_largest_move_Å": "N 0.17", "without_the_guest": "the glass relaxes back", "atoms_near": "Ta 1.87 -0.81 -0.71; Ta -0.34 2.01 -0.71; N 1.08 2.10 0.83; N 0.76 -2.35 0.46; N 0.35 -1.07 -2.40; N -1.67 1.89 1.06; Ta -0.13 1.40 2.46; Ta -0.62 -2.49 -1.22; N 1.08 -0.20 2.68; Ta -1.78 -0.11 -2.69"}, "total_energies_over_the_lowest_site's_on_the_searches'_settings_eV": {"an_even_sample_of_the_places": [["1 N, 3 Ta", 0.81], ["2 N, 2 Ta", 1.33], ["2 N, 4 Ta", 2.41], ["1 N, 4 Ta", 2.74], ["1 N, 4 Ta", 3.26], ["1 N, 5 Ta", 3.48], ["2 N, 4 Ta", 3.4], ["4 Ta", 3.75], ["1 N, 3 Ta", 4.02], ["4 N, 3 Ta", 5.04]]}}}, "cell 2": {"search": "On the potential, 220 starts, 100 shakes of the lower sites and 422 rough paths gave sites at 76 places over 1 Å apart, and 39 saddles. No saddles were found to join 9 of the paths that were refined, which count by their highest points. In its further search for the lowest site, 1455 starts had the guest in a host atom's place, and that atom in a hole beside it.", "solution_energy_eV": {"r²SCAN": -4.13, "PBEsol": -3.82, "RPBE": -3.35}, "activation_energy_of_permeation_eV": {"r²SCAN": -0.9, "PBEsol": -0.68, "RPBE": -0.31}, "activation_energy_of_diffusion_eV": {"r²SCAN": 3.24, "PBEsol": 3.13, "RPBE": 3.04}, "r²SCAN": {"lowest_site": {"neighbours_Å": "Ta 2.23, Ta 2.31, Ta 2.33", "charge_e": -0.8, "cell's_moment_μB": {"with_the_guest": 0.0, "glass_alone": 0.0}, "wavenumbers_per_cm": "176, 237, 350", "partial_volume_Å³": 1.3, "estimated_change_at_a_relaxed_volume_eV": -0.01, "host's_largest_move_Å": "N 1.83", "without_the_guest": "the glass relaxes to another state, at +0.49 eV on the searches' settings", "atoms_near": "Ta 0.33 2.08 -0.74; Ta 1.42 -1.81 -0.21; Ta -2.25 0.44 0.43; N -1.71 1.55 -1.23; N -0.53 -2.41 -0.89; N 2.03 1.73 0.36; N -1.68 -1.34 1.66; N -0.69 2.67 0.88; N 2.23 -1.14 1.75; N 2.04 -0.98 -2.24; N 0.28 1.22 2.97; Ta 2.70 0.84 -1.55"}, "highest_saddle": {"neighbours_Å": "Ta 2.10, Ta 2.10, Ta 2.20, Ta 2.32", "charge_e": -0.84, "cell's_moment_μB": {"with_the_guest": 0.0, "glass_alone": 0.0}, "wavenumbers_per_cm": "241, 361, 540", "partial_volume_Å³": 8.8, "estimated_change_at_a_relaxed_volume_eV": -0.1, "host's_largest_move_Å": "N 0.44", "without_the_guest": "the glass relaxes back", "atoms_near": "Ta 0.74 -1.56 1.18; Ta 0.52 2.01 0.29; Ta -0.12 -1.39 -1.70; Ta -2.27 0.25 -0.43; N -1.75 -1.64 -0.22; N 1.72 -1.70 -0.73; N 2.27 0.85 1.05; N 0.26 -0.17 2.72; N -1.29 0.19 -2.44; Ta 2.67 0.31 -1.04; Ta 0.14 1.82 -2.35; N 1.24 0.08 -2.75; Ta -1.38 1.28 2.37"}, "total_energies_over_the_lowest_site's_on_the_searches'_settings_eV": {"an_even_sample_of_the_places": [["2 N, 3 Ta", 0.9], ["1 N, 3 Ta", 1.61], ["3 N, 3 Ta", 1.68], ["4 Ta", 2.39], ["3 Ta", 2.63], ["1 N, 4 Ta", 3.1], ["5 Ta", 3.21], ["3 N, 4 Ta", 2.88], ["1 N, 4 Ta", 3.75], ["3 N, 3 Ta", 4.28]], "one_period_of_the_chain": [{"from": "1 N, 4 Ta", "site_eV": 3.38, "jump_Å": 1.2, "through": "1 N, 4 Ta", "converged_saddle_eV": 3.17}, {"from": "2 N, 4 Ta", "site_eV": 2.64, "jump_Å": 2.9, "through": "3 N, 2 Ta", "converged_saddle_eV": 2.75}, {"from": "1 N, 3 Ta", "site_eV": 0.81, "jump_Å": 2.5, "through": "2 N, 1 Ta", "top_eV": 1.67}, {"from": "2 N, 2 Ta", "site_eV": 1.45, "jump_Å": 0.9, "through": "2 N, 3 Ta", "top_eV": 1.9}, {"from": "1 N, 3 Ta", "site_eV": 2.12, "jump_Å": 0.3, "through": "1 N, 3 Ta", "rough_path's_top_eV": 2.13}, {"from": "1 N, 3 Ta", "site_eV": 2.21, "jump_Å": 3.3, "through": "3 N, 3 Ta", "converged_saddle_eV": 3.17}, {"from": "2 N, 3 Ta", "site_eV": 1.96, "jump_Å": 3.7, "through": "1 N, 3 Ta", "rough_path's_top_eV": 3.3}, {"from": "3 N, 4 Ta", "site_eV": 2.21, "jump_Å": 3.0, "through": "4 Ta", "top_eV": 3.31}]}}}, "cell 3": {"search": "On the potential, 220 starts, 100 shakes of the lower sites and 268 rough paths gave sites at 79 places over 1 Å apart, and 33 saddles. No saddles were found to join 10 of the paths that were refined, which count by their highest points. Of its 114 minima, 1 wasn't used, as the glass there had made a move that, on the potential, also lowers it without the guest. In its further search for the lowest site, 1451 starts had the guest in a host atom's place, and that atom in a hole beside it.", "solution_energy_eV": {"r²SCAN": -4.12, "PBEsol": -3.57, "RPBE": -3.39}, "activation_energy_of_permeation_eV": {"r²SCAN": -1.18, "PBEsol": -0.91, "RPBE": -0.6}, "activation_energy_of_diffusion_eV": {"r²SCAN": 2.94, "PBEsol": 2.66, "RPBE": 2.8}, "r²SCAN": {"lowest_site": {"neighbours_Å": "Ta 2.11, Ta 2.12, Ta 2.49", "charge_e": -0.8, "cell's_moment_μB": {"with_the_guest": 0.0, "glass_alone": 0.0}, "wavenumbers_per_cm": "244, 286, 468", "partial_volume_Å³": 9.4, "estimated_change_at_a_relaxed_volume_eV": -0.1, "host's_largest_move_Å": "N 1.25", "without_the_guest": "the glass relaxes to another state, at +0.63 eV on the searches' settings", "atoms_near": "Ta -0.95 1.83 0.44; Ta 0.15 -1.76 1.17; Ta -0.82 0.54 -2.29; N -2.36 0.36 -0.89; N 1.77 -0.51 1.91; N 1.12 0.89 -2.23; N 1.17 -2.53 -0.63; N -1.03 -1.51 -2.25; N -1.10 -0.73 2.60; N 0.91 2.77 0.43; N -1.53 -2.57 0.39; N 3.02 0.29 -0.41; Ta 2.13 2.19 -1.06; N -1.22 2.65 -1.40; Ta 2.79 -1.65 0.50; Ta 0.58 0.53 3.20"}, "highest_saddle": {"neighbours_Å": "Ta 2.07, N 2.21, Ta 2.22, N 2.22, N 2.22", "charge_e": -0.75, "cell's_moment_μB": {"with_the_guest": 0.0, "glass_alone": 0.0}, "wavenumbers_per_cm": "171i, 456, 518", "partial_volume_Å³": 6.6, "estimated_change_at_a_relaxed_volume_eV": -0.06, "host's_largest_move_Å": "N 0.36", "without_the_guest": "the glass relaxes back", "atoms_near": "Ta -0.96 -0.22 1.82; N -0.70 -1.93 0.82; Ta 1.28 -1.81 0.05; N 1.22 -0.62 -1.75; N -0.36 1.85 1.17; Ta 1.56 1.35 1.97; N 0.90 2.28 -1.54; Ta 2.60 1.31 -0.76; Ta -2.42 1.83 0.63; N -2.80 0.88 -1.16; N 3.14 -0.60 -0.19; N -1.89 -2.01 -1.79; N -2.90 0.13 1.65; Ta 0.09 -2.12 -2.64"}, "total_energies_over_the_lowest_site's_on_the_searches'_settings_eV": {"an_even_sample_of_the_places": [["2 N, 5 Ta", 0.81], ["1 N, 4 Ta", 1.62], ["3 N, 4 Ta", 1.41], ["2 N, 4 Ta", 2.6], ["5 N, 3 Ta", 2.34], ["3 Ta", 2.34], ["3 N, 5 Ta", 2.63], ["1 N, 4 Ta", 2.92], ["3 N, 4 Ta", 3.3], ["1 N, 4 Ta", 4.31]], "one_period_of_the_chain": [{"from": "3 N, 2 Ta", "site_eV": 1.45, "jump_Å": 2.9, "through": "3 N, 2 Ta", "converged_saddle_eV": 2.98}, {"from": "3 Ta", "site_eV": 1.68, "jump_Å": 2.2, "through": "1 N, 3 Ta", "top_eV": 2.72}, {"from": "3 Ta", "site_eV": 0.39, "jump_Å": 3.4, "through": "1 N, 3 Ta", "rough_path's_top_eV": 3.18}, {"from": "1 N, 3 Ta", "site_eV": 1.31, "jump_Å": 2.2, "through": "3 N, 4 Ta", "top_eV": 2.3}, {"from": "2 N, 5 Ta", "site_eV": 1.55, "jump_Å": 0.5, "through": "2 N, 4 Ta", "rough_path's_top_eV": 2.71}, {"from": "2 N, 5 Ta", "site_eV": 1.62, "jump_Å": 0.5, "saddle": "none on the potential"}, {"from": "2 N, 4 Ta", "site_eV": 1.56, "jump_Å": 2.7, "through": "5 Ta", "rough_path's_top_eV": 2.05}, {"from": "1 N, 4 Ta", "site_eV": 1.62, "jump_Å": 1.7, "through": "1 N, 3 Ta", "top_eV": 2.3}, {"from": "1 N, 4 Ta", "site_eV": 1.65, "jump_Å": 2.4, "through": "2 N, 1 Ta", "top_eV": 2.54}, {"from": "3 N, 2 Ta", "site_eV": 2.2, "jump_Å": 0.8, "saddle": "none on the potential"}, {"from": "3 N, 3 Ta", "site_eV": 2.49, "jump_Å": 0.9, "through": "2 N, 3 Ta", "top_eV": 2.57}, {"from": "3 N, 3 Ta", "site_eV": 2.54, "jump_Å": 2.3, "through": "3 N, 3 Ta", "top_eV": 2.74}, {"from": "3 Ta", "site_eV": 0.88, "jump_Å": 2.9, "through": "2 N, 4 Ta", "converged_saddle_eV": 2.93}, {"from": "4 N, 3 Ta", "site_eV": 2.8, "jump_Å": 1.8, "through": "4 N, 3 Ta", "rough_path's_top_eV": 2.8}, {"from": "2 N, 2 Ta", "site_eV": 1.45, "jump_Å": 0.6, "saddle": "none on the potential"}]}}}}, "doubts": ["Some of these results are doubtful; see the notes after them."], "notes_on_the_results": {"doubts": ["In cell 2, at the lowest site one of the host's N atoms has moved 1.8 Å, to another place. The search can miss lower sites of that sort, and the way to this one wasn't calculated.", "The mean activation energies are over only 2 of the 3 cells."]}, "run_times": ["r²SCAN relaxation of the glass alone, in VASP, 3 runs (112 atoms): 322 to 523 s each on 16 vCPUs (AMD EPYC, Intel Xeon).", "a map of the guest's sites and hops on the learned potential PET-MAD-S 1.6, 3 runs (113 atoms): 3,459 to 6,102 s each on 32 vCPUs (AMD EPYC, Intel Xeon).", "r²SCAN single points, relaxations and vibrations at the guest's sites, in VASP, 6 runs (113 atoms): 522 to 3,729 s each on 32 vCPUs (AMD EPYC, Intel Xeon).", "final r²SCAN single point without spin, in VASP, 9 runs (112 to 113 atoms): 630 to 867 s each on 32 vCPUs (AMD EPYC, Intel Xeon).", "final r²SCAN single point with spin, in VASP, 3 runs (112 atoms): 1,474 to 1,540 s each on 32 vCPUs (AMD EPYC).", "r²SCAN single points with and without spin, in VASP, 6 runs (113 atoms): 391 to 557 s each on 16 vCPUs (AMD EPYC).", "final PBEsol single point without spin, in VASP, 9 runs (112 to 113 atoms): 301 to 439 s each on 32 vCPUs (AMD EPYC, Intel Xeon).", "final RPBE single point without spin, in VASP, 9 runs (112 to 113 atoms): 331 to 452 s each on 32 vCPUs (AMD EPYC, Intel Xeon).", "r²SCAN relaxation of the glass with its guest taken out, in VASP, 6 runs (112 atoms): 346 to 1,058 s each on 16 vCPUs (AMD EPYC, Intel Xeon).", "r²SCAN single points, saddles and vibrations along the guest's chains of hops, in VASP, 3 runs (113 atoms): 5,219 to 20,399 s each on 32 vCPUs (AMD EPYC, Intel Xeon).", "the guest in the host's atoms' places, on the learned potential PET-MAD-S 1.6, 3 runs (113 atoms): 1,497 to 2,361 s each on 32 vCPUs (AMD EPYC, Intel Xeon).", "r²SCAN single points of the guest's gas or crystal, in VASP (2 atoms): 250 s on 16 vCPUs (Intel Xeon).", "PBEsol single points of the guest's gas or crystal, in VASP (2 atoms): 228 s on 16 vCPUs (AMD EPYC).", "RPBE single points of the guest's gas or crystal, in VASP (2 atoms): 241 s on 16 vCPUs (AMD EPYC)."]}